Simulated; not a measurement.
{"formula": "Bi12TiO20", "space_group": "I23", "property": "Seebeck coefficient against doping and temperature", "of": {"carriers": "holes"}, "method": {"name": "Boltzmann equation at a constant relaxation time, on r²SCAN's bands with spin–orbit coupling", "program": "The DFT code and BoltzTraP2 26.3.1", "known_error": "In our only tests with gaps over 1 eV in r²SCAN, on three oxides and TiCoSb, whose gaps reach 2.2 eV, it fell short of all 14 measured coefficients, typically by a third."}, "notes": ["BoltzTraP2 interpolated the bands from 53 k-points that symmetry leaves distinct, and misses further points near the edges by about 3 meV.", "Each mass is that of one parabolic band with as many holes and the same conductivity or Seebeck coefficient.", "While one sign of carrier conducts, the coefficient depends on how the relaxation time changes with energy, and not on its length. The second set of values has scattering in proportion to the density of states, which in doped crystals missed measurements by more, nearly always falling short, and sometimes had the wrong sign.", "Doping only moves the Fermi level in the static crystal's bands, which is crude at 10²¹ per cm³. Phonon drag and polarons are left out, and whether the crystal can be so doped or so heated isn't calculated.", "The remaining notes are on the crystal's structure and ground state.", "With spin–orbit coupling a gap in r²SCAN is usually too narrow, so it needn't be nearer the real one than the gap without."], "caution": "Some of these results are doubtful; see the notes after them.", "structure": {"cell": {"a": 10.216}, "sites": [["Bi", "24f", 0.0159, 0.1769, 0.3189], ["Ti", "2a", 0, 0, 0], ["O", "8c", 0.1932, 0.1932, 0.1932], ["O", "8c", 0.3967, 0.3967, 0.3967], ["O", "24f", 0.0125, 0.3667, 0.7479]], "relaxed_in": "r²SCAN", "starting_structure": "a calculated one from the Materials Project"}, "values": {"net_doping_per_cm3": [1e+18, 1e+19, 1e+20, 1e+21], "seebeck_coefficient_microvolt_per_K": {"300 K": [622, 424, 232, 78], "600 K": [720, 521, 325, 147], "900 K": [775, 577, 380, 190]}, "seebeck_coefficient_with_scattering_by_density_of_states_microvolt_per_K": {"300 K": [561, 363, 173, 15], "600 K": [650, 452, 255, 73], "900 K": [708, 510, 312, 123]}, "conductivity_over_relaxation_time_1e18_per_ohm_m_s": {"300 K": [0.019, 0.19, 1.9, 14], "600 K": [0.013, 0.13, 1.3, 10], "900 K": [0.009, 0.09, 0.89, 7.7]}, "fermi_level_below_the_valence_band_top_eV": {"300 K": [-0.12, -0.06, 0.0, 0.11], "600 K": [-0.32, -0.2, -0.07, 0.07], "900 K": [-0.54, -0.36, -0.18, 0.01]}, "conductivity_mass_in_electron_masses": {"300 K": [1.5, 1.5, 1.5, 2.1], "600 K": [2.2, 2.2, 2.2, 2.8], "900 K": [3.1, 3.1, 3.2, 3.7]}, "seebeck_mass_in_electron_masses": {"300 K": [2.7, 2.7, 2.7, 2.7], "600 K": [2.9, 2.9, 2.9, 3.0], "900 K": [3.0, 3.0, 3.0, 2.9]}, "highest_power_factor_over_relaxation_time_1e10_W_per_m_K2_s": {"300 K": 12, "600 K": 22, "900 K": 28}, "doping_at_that_power_factor_per_cm3": {"300 K": 3e+20, "600 K": 7e+20, "900 K": 1e+21}, "seebeck_coefficient_at_that_power_factor_microvolt_per_K": {"300 K": 156, "600 K": 171, "900 K": 190}, "gap_of_these_bands_eV": 2.57}, "ground_state": {"method": "r²SCAN", "program": "dft", "energy_above_hull_meV_per_atom": 0, "magnetic_order": "none"}, "notes_on_the_results": {"notes": ["The bands have a gap of 2.57 eV, against a gap of 2.86 eV without spin–orbit coupling.", "Within 0.3 eV of their top, the valence bands have maxima at Γ (one valley, shared by 3 bands), at a point near k = (0.22, 0.05, 0) (one valley, 0.19 eV lower) and at Γ (one valley, shared by 3 bands of one spin, 0.25 eV lower). Here k is in the reciprocal axes of the conventional cell. Valleys with a barrier of under 15 meV between them count as one. Where the coupling parts the spins, a valley that is named for a point may lie beside it.", "The highest power factor is sought among the dopings of 10¹⁷ to 10²¹ per cm³ that give the coefficient the carriers' own sign, and leave the Fermi level within 0.5 eV of the gap. At 900 K it is still rising at one of those limits.", "The remaining notes are on the crystal's structure and ground state.", "The ground state's band edges weren't searched for again with spin–orbit coupling, so its gap with that may be too wide.", "Without spin–orbit coupling, a wide gap in r²SCAN of an oxide of Bi is typically within about 10% of the measured edge of absorption."]}, "run_times": {"this_property": ["r²SCAN+SOC single point with band energies, 3 runs (33 atoms, 3×3×3 k-mesh): from 37 s (bands at 2 k-points) to 5.4 min (bands at 76 k-points) on 16 vCPUs (Intel Xeon), summing to 7.3 min.", "BoltzTraP2, band interpolation and Boltzmann transport (33 atoms, 36 bands, 53 irreducible k-points): 6 s on 4 vCPUs (AMD EPYC).", "BoltzTraP2, band interpolation and search for valleys (33 atoms, 36 bands, 53 irreducible k-points): 2 s on 4 vCPUs (AMD EPYC).", "Together these used 2.0 vCPU-hours."]}}